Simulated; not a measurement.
{"material": "amorphous SiO₂/largely crystalline HfO₂ with an oxide layer of 50% Dy and 50% Pa", "family": "dipole layers between amorphous silica and largely crystalline hafnia", "design": {"dopant": "Dy", "codopant": "Pa", "share": 50}, "added_cations_1e14_per_cm2": {"Dy": 3.63, "Pa": 3.63}, "method": "Learned potentials made this structure. NEP89 quenched the two films, and PET-MAD relaxed them, and then, with every mass set to 25 u, melted the middle of the stack at 5000 K, held it at 3200 K for 4.5 ps, cooled it to 1400 K in 9 ps and then to 100 K, and relaxed it. r²SCAN in our DFT code at 500 eV (PAW, Γ point, dipole correction) then relaxed it for up to 12 steps, towards 0.12 eV/Å. Atoms tagged 0 stayed where the potentials put them, and those tagged 2 moved as one body. The undoped stacks' and crystalline oxides' values were calculated beforehand in our DFT code, with the same PAW files. A threshold shift is the vacuum step of a blank, which is the same stack with a layer of HfO₂, less this stack's. The learned potential is poor for open 4f shells, so it melted Y in place of Dy, and only the DFT relaxation tells the two apart. There Dy is trivalent, with its 4f electrons held in the core, so their levels are left out of the gap.", "check_against_measurements": "This method missed its check: for six elements, differences between mean shifts were 0.32 V off, where 0.25 was allowed and predicting no change gives 0.44. That supports a large change's direction, and not its size. The other quantities are unchecked. Measured with Dy alone, in other stacks: about −0.25 V from a 1 nm cap, of which an unknown share reached the interface (Van Elshocht et al., Journal of Vacuum Science and Technology B 27, 209, 2009). No measured shift was compared for Pa.", "limits": "There is no silicon channel, gate metal or fixed charge, and the layer was put at the interface by hand. The potentials have no explicit long-range electrostatics. PET-MAD's energies favour large dipoles more than r²SCAN's do, so it probably exaggerates differences between layers. The slab's free faces can set its gap. The melt's height is fixed by an assumed volume for each oxide, which the added thickness mostly repeats.", "note": "This is one small glass. Its step scatters from glass to glass by 0.6 to 1.2 V, depending on the layer, so only the mean of many is a prediction. A state's shares are as our DFT code divides it among the atoms, and another division would give other shares.", "caution": "Some of these results are doubtful; see the notes after them.", "zero_of_the_shifts": "The blank only adds HfO₂ to HfO₂, which should shift nothing, yet its vacuum step lies 0.26 ± 0.05 V from that of the stack with no layer, for an unknown cause. So the zero of these shifts is unsure by about that much, and those from the blank were mostly more negative than the measured ones. This layer's mean shift is negative from the blank and positive from the stack with no layer, so the calculation doesn't show which way it moves a threshold.", "threshold_shift_of_all_cells_V": {"mean": -0.192, "standard_error": 0.068, "cells": 128, "mean_from_the_stack_with_no_layer": 0.073}, "r2SCAN": {"vacuum_step_hafnia_less_silica_eV": -1.242, "slab_gap_eV": 2.38, "highest_filled_state_shares": {"O": 0.95, "Si": 0.01, "Hf": 0.03, "Pa": 0.0, "Dy": 0.01}, "lowest_empty_state_shares": {"O": 0.09, "Si": 0.0, "Hf": 0.0, "Pa": 0.9, "Dy": 0.0}, "threshold_shift_V": 0.291, "largest_force_left_eV_per_angstrom": 0.083, "dopants": {"Dy": {"effective_coordination_number": 4.95, "oxygen_bond_angstrom": 2.23, "share_of_its_oxygens_on_Si": 0.22, "share_of_its_oxygens_on_Hf": 0.56}, "Pa": {"effective_coordination_number": 4.9, "oxygen_bond_angstrom": 2.16, "share_of_its_oxygens_on_Si": 0.06, "share_of_its_oxygens_on_Hf": 0.61}}, "Si_O_Si_bridges": 45, "oxygens_on_one_Si": 6, "O_O_bonds": 0}, "structure_from_the_learned_potentials": {"cell_angstrom": [10.5, 10.5, 30.0], "elements": "O O O O Si O O Si O O O Si O O Si O O Si O O O O O O O O O O Si O Si O Si O O Si O Si O O O O Si O Si O O Si O O Si Si Si O O Si O O O O O Si Si O Si Si O Si Si Si O O O O O O O O O O Hf Hf Hf Hf Hf O Hf O O Hf Hf O O O O O O O O Hf O O O Hf Hf O Hf O O Hf Hf O Hf O O Hf O O O O O O Hf O O Hf Hf Hf O O Hf Hf Hf O Hf O O O O O O O O O O Pa Dy O Dy O Pa O O O O O O Dy O O O O O O Pa Pa Dy O", "tags": "010000101011000010001100101101100111011101101010101010001111111000110110212121212221211122121222221122121221111222212111122112112111222211111221111111111111111111111111", "positions_angstrom": [[1.927, 1.31, 7.884], [8.244, 6.134, 12.076], [3.949, 4.829, 6.113], [0.362, 1.265, 5.763], [1.901, 1.433, 6.251], [4.692, 8.739, 5.629], [1.88, 6.708, 16.465], [2.369, 4.428, 6.243], [1.142, 1.204, 12.478], [0.579, 6.617, 7.687], [0.48, 6.795, 12.374], [1.932, 7.559, 12.465], [9.398, 4.539, 7.464], [5.057, 4.369, 8.314], [8.849, 8.543, 6.308], [2.846, 0.21, 5.737], [1.883, 9.133, 12.103], [0.757, 1.27, 9.0], [10.086, 7.746, 5.587], [2.122, 8.178, 6.108], [9.982, 9.665, 12.054], [10.014, 4.494, 11.878], [7.41, 8.107, 5.676], [7.438, 3.297, 8.689], [5.293, 2.488, 10.053], [5.612, 6.641, 6.922], [4.74, 7.956, 9.775], [4.566, 8.975, 12.316], [5.364, 5.053, 6.883], [1.996, 3.593, 11.582], [4.96, 1.185, 10.933], [6.166, 9.104, 7.747], [8.04, 3.655, 7.212], [5.535, 2.128, 16.448], [0.431, 5.107, 9.809], [8.513, 8.018, 9.446], [9.86, 1.13, 8.196], [0.892, 10.302, 11.668], [3.42, 1.347, 11.388], [0.376, 2.583, 9.878], [2.357, 2.89, 5.689], [8.268, 9.462, 10.117], [6.901, 6.161, 11.082], [6.804, 4.389, 6.402], [2.445, 2.2, 12.357], [1.598, 4.3, 7.698], [8.233, 0.973, 11.958], [5.981, 8.136, 6.439], [7.495, 8.962, 12.622], [1.528, 5.65, 5.488], [7.222, 1.518, 13.111], [9.491, 1.085, 6.609], [6.061, 3.716, 9.429], [8.904, 10.156, 6.157], [3.611, 9.394, 7.935], [0.962, 7.053, 6.169], [5.775, 1.283, 12.348], [9.702, 7.206, 10.214], [7.266, 7.001, 9.735], [1.023, 0.087, 10.057], [6.542, 4.66, 10.639], [8.421, 9.86, 11.716], [4.464, 7.713, 11.368], [8.875, 8.168, 7.883], [4.966, 9.235, 8.826], [0.256, 5.11, 8.202], [3.019, 6.942, 11.425], [0.614, 3.833, 10.836], [3.306, 9.262, 6.335], [9.814, 6.172, 11.47], [5.187, 10.484, 9.859], [8.444, 2.309, 6.389], [2.541, 6.607, 24.45], [4.528, 8.315, 19.31], [2.537, 1.358, 24.453], [7.15, 0.628, 14.477], [6.039, 9.047, 24.508], [2.412, 1.772, 16.354], [4.286, 1.397, 22.498], [7.4, 2.902, 18.323], [9.54, 5.236, 22.978], [4.29, 2.65, 24.083], [0.79, 7.899, 24.08], [4.09, 0.645, 16.646], [7.788, 7.9, 24.08], [9.446, 2.724, 20.082], [2.563, 9.379, 19.276], [9.55, 0.26, 20.857], [7.788, 1.4, 22.498], [0.79, 2.649, 24.081], [0.712, 6.697, 20.326], [2.54, 9.048, 24.512], [1.007, 2.833, 18.562], [0.791, 4.121, 22.692], [0.785, 1.398, 22.496], [2.54, 3.798, 24.51], [9.538, 6.604, 24.45], [7.787, 6.649, 22.496], [5.981, 2.768, 20.588], [6.036, 9.613, 18.995], [6.038, 6.606, 24.45], [9.54, 3.795, 24.504], [2.515, 0.216, 20.832], [2.542, 10.486, 22.984], [0.725, 1.623, 20.33], [6.039, 1.357, 24.453], [6.039, 5.236, 22.979], [10.446, 4.278, 15.672], [9.6, 5.413, 20.915], [7.986, 6.515, 20.311], [4.292, 1.716, 20.39], [7.789, 9.372, 22.692], [6.039, 10.486, 22.983], [9.54, 9.044, 24.504], [6.04, 3.798, 24.507], [7.659, 1.761, 20.357], [4.287, 6.647, 22.493], [0.692, 8.141, 18.731], [6.007, 0.189, 20.792], [5.948, 10.045, 17.06], [4.076, 5.473, 18.771], [4.289, 4.12, 22.693], [4.289, 7.898, 24.08], [0.747, 0.144, 18.907], [4.965, 7.621, 15.37], [7.79, 2.65, 24.081], [9.413, 9.403, 19.273], [2.483, 4.164, 19.199], [4.289, 9.37, 22.694], [2.497, 5.39, 20.846], [3.163, 8.189, 15.538], [4.204, 6.644, 20.357], [9.541, 10.486, 22.981], [0.793, 9.372, 22.694], [2.54, 5.235, 22.98], [7.789, 4.122, 22.691], [7.503, 8.246, 19.276], [4.126, 4.494, 16.219], [6.087, 5.874, 20.753], [7.818, 0.344, 18.877], [4.074, 2.934, 18.646], [9.54, 1.354, 24.453], [0.788, 6.647, 22.496], [2.48, 2.753, 20.667], [7.53, 4.422, 16.079], [9.512, 3.792, 17.994], [2.252, 3.756, 15.419], [2.936, 2.731, 13.764], [7.495, 1.081, 16.651], [3.955, 10.081, 15.008], [5.594, 4.033, 17.442], [9.385, 9.306, 17.198], [2.431, 7.297, 13.945], [9.55, 1.929, 16.855], [0.873, 9.046, 15.493], [0.821, 5.375, 18.728], [9.126, 6.631, 15.018], [0.724, 0.413, 16.676], [8.479, 5.562, 18.536], [9.558, 7.902, 20.612], [5.641, 6.686, 11.904], [7.72, 3.025, 13.562], [4.203, 0.356, 18.849], [2.436, 7.845, 20.564], [0.048, 7.503, 16.56], [8.707, 4.742, 14.416], [5.844, 9.14, 14.015], [2.749, 9.53, 17.247]]}, "structure_after_r2SCAN": {"cell_angstrom": [10.5, 10.5, 30.0], "elements": "O O O O Si O O Si O O O Si O O Si O O Si O O O O O O O O O O Si O Si O Si O O Si O Si O O O O Si O Si O O Si O O Si Si Si O O Si O O O O O Si Si O Si Si O Si Si Si O O O O O O O O O O Hf Hf Hf Hf Hf O Hf O O Hf Hf O O O O O O O O Hf O O O Hf Hf O Hf O O Hf Hf O Hf O O Hf O O O O O O Hf O O Hf Hf Hf O O Hf Hf Hf O Hf O O O O O O O O O O Pa Dy O Dy O Pa O O O O O O Dy O O O O O O Pa Pa Dy O", "tags": "010000101011000010001100101101100111011101101010101010001111111000110110212121212221211122121222221122121221111222212111122112112111222211111221111111111111111111111111", "positions_angstrom": [[1.927, 1.31, 7.884], [8.35, 6.045, 11.936], [3.949, 4.829, 6.113], [0.362, 1.265, 5.763], [1.901, 1.433, 6.251], [4.692, 8.739, 5.629], [1.872, 6.836, 16.375], [2.369, 4.428, 6.243], [1.202, 1.149, 12.474], [0.579, 6.617, 7.687], [0.584, 6.673, 12.228], [1.994, 7.481, 12.351], [9.398, 4.539, 7.464], [5.057, 4.369, 8.314], [8.849, 8.543, 6.308], [2.846, 0.21, 5.737], [1.914, 9.051, 11.978], [0.757, 1.27, 9.0], [10.086, 7.746, 5.587], [2.122, 8.178, 6.108], [10.014, 9.645, 12.098], [10.082, 4.397, 11.932], [7.41, 8.107, 5.676], [7.438, 3.297, 8.689], [5.284, 2.488, 10.038], [5.612, 6.641, 6.922], [4.793, 7.94, 9.753], [4.583, 8.964, 12.277], [5.364, 5.053, 6.883], [2.061, 3.525, 11.498], [4.977, 1.165, 10.886], [6.166, 9.104, 7.747], [8.04, 3.655, 7.212], [5.463, 2.166, 16.334], [0.342, 5.097, 9.858], [8.542, 8.024, 9.438], [9.86, 1.13, 8.196], [0.918, 10.251, 11.648], [3.436, 1.27, 11.335], [0.36, 2.59, 9.846], [2.357, 2.89, 5.689], [8.284, 9.452, 10.128], [6.964, 6.142, 11.025], [6.804, 4.389, 6.402], [2.503, 2.145, 12.309], [1.598, 4.3, 7.698], [8.276, 0.959, 11.898], [5.981, 8.136, 6.439], [7.531, 8.956, 12.64], [1.528, 5.65, 5.488], [7.241, 1.533, 13.004], [9.491, 1.085, 6.609], [6.057, 3.711, 9.418], [8.904, 10.156, 6.157], [3.611, 9.394, 7.935], [0.962, 7.053, 6.169], [5.794, 1.241, 12.293], [9.764, 7.247, 10.162], [7.314, 6.973, 9.678], [1.005, 0.083, 10.05], [6.52, 4.658, 10.624], [8.459, 9.834, 11.721], [4.544, 7.689, 11.344], [8.875, 8.168, 7.883], [4.966, 9.235, 8.826], [0.256, 5.11, 8.202], [3.13, 6.862, 11.374], [0.632, 3.767, 10.86], [3.306, 9.262, 6.335], [9.919, 6.084, 11.301], [5.231, 10.479, 9.827], [8.444, 2.309, 6.389], [2.411, 6.563, 24.244], [4.409, 8.268, 19.095], [2.407, 1.314, 24.247], [7.185, 0.688, 14.387], [5.909, 9.003, 24.303], [2.307, 1.841, 16.194], [4.156, 1.353, 22.293], [7.331, 2.84, 18.187], [9.41, 5.192, 22.772], [4.16, 2.606, 23.877], [0.66, 7.855, 23.874], [3.984, 0.713, 16.515], [7.658, 7.856, 23.874], [9.341, 2.672, 19.892], [2.447, 9.346, 19.082], [9.431, 0.21, 20.652], [7.658, 1.356, 22.292], [0.66, 2.605, 23.875], [0.584, 6.653, 20.125], [2.41, 9.004, 24.306], [0.896, 2.767, 18.413], [0.661, 4.077, 22.486], [0.655, 1.354, 22.291], [2.41, 3.754, 24.304], [9.408, 6.56, 24.245], [7.657, 6.605, 22.29], [5.854, 2.739, 20.365], [5.921, 9.57, 18.778], [5.908, 6.562, 24.244], [9.41, 3.751, 24.298], [2.389, 0.168, 20.629], [2.412, 10.442, 22.778], [0.615, 1.567, 20.149], [5.909, 1.313, 24.247], [5.909, 5.192, 22.774], [10.438, 4.313, 15.546], [9.472, 5.374, 20.693], [7.845, 6.489, 20.11], [4.183, 1.675, 20.203], [7.659, 9.328, 22.487], [5.909, 10.442, 22.777], [9.41, 9.0, 24.298], [5.91, 3.754, 24.301], [7.539, 1.717, 20.155], [4.157, 6.603, 22.288], [0.546, 8.083, 18.54], [5.893, 0.153, 20.579], [5.843, 10.067, 16.861], [3.977, 5.396, 18.6], [4.159, 4.076, 22.487], [4.159, 7.854, 23.874], [0.634, 0.101, 18.715], [4.95, 7.712, 15.254], [7.66, 2.606, 23.875], [9.295, 9.359, 19.086], [2.374, 4.093, 19.02], [4.159, 9.326, 22.488], [2.362, 5.354, 20.636], [3.138, 8.261, 15.381], [4.071, 6.609, 20.157], [9.411, 10.442, 22.775], [0.663, 9.328, 22.488], [2.41, 5.191, 22.774], [7.659, 4.078, 22.486], [7.383, 8.205, 19.067], [4.141, 4.5, 16.077], [5.949, 5.854, 20.556], [7.714, 0.286, 18.682], [3.947, 2.871, 18.43], [9.41, 1.31, 24.247], [0.658, 6.603, 22.29], [2.379, 2.713, 20.495], [7.549, 4.254, 15.942], [9.442, 3.778, 17.874], [2.249, 3.814, 15.271], [3.016, 2.737, 13.68], [7.424, 1.116, 16.531], [3.882, 10.165, 14.862], [5.549, 4.016, 17.361], [9.339, 9.3, 16.99], [2.434, 7.236, 13.853], [9.476, 1.947, 16.695], [0.818, 9.062, 15.28], [0.686, 5.306, 18.516], [9.038, 6.584, 14.896], [0.624, 0.444, 16.499], [8.234, 5.48, 18.358], [9.433, 7.865, 20.427], [5.754, 6.715, 11.885], [7.676, 3.074, 13.353], [4.094, 0.313, 18.668], [2.307, 7.809, 20.356], [-0.001, 7.541, 16.337], [8.695, 4.697, 14.284], [5.838, 9.248, 13.977], [2.625, 9.593, 17.056]]}, "notes_on_the_results": {"known_limit": "Where our DFT code holds a lanthanide's 4f shell in the core, it uses pslibrary's PAW files with an added f projector. That projector was set by agreement with VASP, so a repeat in VASP isn't wholly independent. "}, "run_times": ["melt and quench of 2 cells with the learned potential PET-MAD, 64 runs (168 atoms): 2,068 to 5,717 s each on 4 vCPUs (AMD EPYC, Intel Xeon).", "r²SCAN relaxation in our DFT code, 128 runs (168 atoms): 324 to 1,745 s each on 16 vCPUs (AMD EPYC, Intel Xeon).", "HSE06 single point in our DFT code, 4 runs (168 atoms): 558 to 1,203 s each on 16 vCPUs (AMD EPYC, Intel Xeon)."]}